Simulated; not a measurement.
{"formula": "BiMgO3", "space_group": "Pnma", "property": "Seebeck coefficient against doping and temperature", "of": {"carriers": "holes"}, "method": {"name": "Boltzmann equation at a constant relaxation time, on HSE06's bands with spin–orbit coupling, as our own script fitted them to its levels and r²SCAN's", "program": "The DFT code and BoltzTraP2 26.3.1", "known_error": "In our tests on five undoped semimetals at 300 K, it had the wrong sign in two, and missed the measured coefficients by 8 to 79 μV/K, while it gave another, Fe₂VAl, a false gap of about 1 eV. In later tests with the DFT code on ScAs and WSi₂, whose bands overlap by over 1 eV, it had the right signs, and missed their small coefficients by up to 7 μV/K. Our only test on a doped crystal whose bands overlap by over 0.1 eV in r²SCAN was Cu₃SbSe₄, which is really a semiconductor, and there it missed measured coefficients by up to 370 μV/K."}, "notes": ["BoltzTraP2 interpolated the bands from 709 k-points that symmetry leaves distinct, and misses further points near the edges by about 8 meV.", "Each mass is that of one parabolic band with as many holes and the same conductivity or Seebeck coefficient. Those are of the holes alone, and count the undoped crystal's own among them.", "While one sign of carrier conducts, the coefficient depends on how the relaxation time changes with energy, and not on its length. The second set of values has scattering in proportion to the density of states, which in doped crystals missed measurements by more, nearly always falling short, and sometimes had the wrong sign. Among undoped semimetals it had the measured sign in CoSi, NbP, NbAs, TaAs and ScAs, but on r²SCAN's bands not in Fe₂VAl.", "Doping only moves the Fermi level in the static crystal's bands, which is crude at 10²¹ per cm³. Phonon drag and polarons are left out, and whether the crystal can be so doped or so heated isn't calculated."], "caution": "Some of these results are doubtful; see the notes after them.", "structure": {"cell": {"a": 5.641, "b": 7.894, "c": 5.34}, "sites": [["Bi", "4c", 0.0555, 0.25, 0.4777], ["Mg", "4a", 0, 0, 0], ["O", "4c", 0.4328, 0.25, 0.6412], ["O", "8d", 0.1881, 0.5689, 0.6846]], "relaxed_in": "r²SCAN", "starting_structure": "a calculated one from the Open Quantum Materials Database"}, "values": {"net_doping_per_cm3": [1e+18, 1e+19, 1e+20, 1e+21], "seebeck_coefficient_microvolt_per_K": {"300 K": [7, 9, 21, 48], "600 K": [9, 9, 15, 43], "900 K": [10, 10, 12, 29]}, "seebeck_coefficient_with_scattering_by_density_of_states_microvolt_per_K": {"300 K": [-9, -8, -4, 34], "600 K": [7, 7, 9, 29], "900 K": [18, 18, 19, 23]}, "seebeck_coefficient_by_axis_microvolt_per_K": {"a": {"300 K": [9, 10, 24, 50], "600 K": [11, 12, 17, 44], "900 K": [15, 15, 17, 30]}, "b": {"300 K": [-1, -1, 4, 29], "600 K": [6, 6, 9, 28], "900 K": [10, 10, 12, 25]}, "c": {"300 K": [22, 24, 41, 67], "600 K": [-36, -34, -20, 66], "900 K": [-63, -62, -54, 28]}}, "conductivity_over_relaxation_time_1e18_per_ohm_m_s": {"300 K": [40, 40, 41, 69], "600 K": [56, 56, 56, 69], "900 K": [66, 66, 66, 72]}, "conductivity_over_relaxation_time_by_axis_1e18_per_ohm_m_s": {"a": {"300 K": [96, 96, 99, 170], "600 K": [140, 140, 140, 170], "900 K": [160, 160, 160, 180]}, "b": {"300 K": [21, 21, 21, 26], "600 K": [24, 24, 24, 27], "900 K": [26, 26, 26, 28]}, "c": {"300 K": [3.6, 3.6, 3.8, 7.7], "600 K": [6.8, 6.8, 6.8, 8.7], "900 K": [11, 11, 11, 11]}}, "undoped_seebeck_coefficient_microvolt_per_K": {"300 K": 7, "600 K": 9, "900 K": 10}, "undoped_seebeck_coefficient_with_scattering_by_density_of_states_microvolt_per_K": {"300 K": -9, "600 K": 7, "900 K": 18}, "undoped_seebeck_coefficient_by_axis_microvolt_per_K": {"a": {"300 K": 8, "600 K": 11, "900 K": 15}, "b": {"300 K": -1, "600 K": 6, "900 K": 10}, "c": {"300 K": 22, "600 K": -36, "900 K": -63}}, "undoped_conductivity_over_relaxation_time_1e18_per_ohm_m_s": {"300 K": 40, "600 K": 56, "900 K": 66}, "undoped_conductivity_over_relaxation_time_by_axis_1e18_per_ohm_m_s": {"a": {"300 K": 96, "600 K": 140, "900 K": 160}, "b": {"300 K": 21, "600 K": 24, "900 K": 26}, "c": {"300 K": 3.6, "600 K": 6.8, "900 K": 11}}, "undoped_carriers_of_each_sign_per_cm3": {"300 K": 2.3e+20, "600 K": 4.4e+20, "900 K": 7.1e+20}, "fermi_level_below_the_valence_band_top_eV": {"300 K": [0.08, 0.08, 0.09, 0.17], "600 K": [0.08, 0.08, 0.09, 0.16], "900 K": [0.08, 0.08, 0.09, 0.16]}, "conductivity_mass_in_electron_masses": {"300 K": [0.39, 0.39, 0.4, 0.46], "600 K": [0.48, 0.49, 0.49, 0.56], "900 K": [0.61, 0.61, 0.62, 0.69]}, "seebeck_mass_in_electron_masses": {"300 K": [2.6, 2.6, 2.7, 2.4], "600 K": [2.2, 2.2, 2.2, 1.8], "900 K": [1.7, 1.7, 1.7, 1.5]}, "highest_power_factor_over_relaxation_time_1e10_W_per_m_K2_s": {"300 K": 17, "600 K": 13, "900 K": 6.2}, "doping_at_that_power_factor_per_cm3": {"300 K": 8e+20, "600 K": 1e+21, "900 K": 1e+21}, "seebeck_coefficient_at_that_power_factor_microvolt_per_K": {"300 K": 53, "600 K": 43, "900 K": 29}, "overlap_of_these_bands_eV": 0.19}, "ground_state": {"method": "r²SCAN", "program": "dft", "energy_above_hull_meV_per_atom": 86, "magnetic_order": "none"}, "notes_on_the_results": {"notes": ["The bands are r²SCAN's, corrected by a fit to HSE06's own levels at 50 k-points. Near the edges the fit misses a point that is left out of it by about 16 meV, on average.", "The bands have an overlap of 0.19 eV, against an overlap of 0.14 eV in r²SCAN with spin–orbit coupling. A narrow gap or an overlap can change much with the method, and these results with it. HSE06 was made self-consistent on a thin k-mesh, which can widen a narrow gap by about 0.05 eV.", "Within 0.3 eV of their top, the valence bands have maxima at the zone-boundary point k = (0.5, 0.5, 0.5) (one valley, shared by 2 bands) and at a point near k = (0.37, 0.02, 0) (2 valleys, 0.10 eV lower). Here k is in the reciprocal axes of the conventional cell. Valleys with a barrier of under 15 meV between them count as one.", "If the real crystal has a gap, even HSE06 may leave it too narrow or closed, since the structure was relaxed without one, which can move the bonds that set it.", "The undoped crystal's own electrons and holes change the coefficient by 10 μV/K or more up to 10²¹ per cm³ at 300 K, up to 10²¹ at 600 K and up to 10²¹ at 900 K, and the second set's often at heavier doping and lower temperature too. Those values hang on the overlap, and on giving electrons and holes the same relaxation time.", "The undoped values hang on the overlap, and the coefficient above all on the assumption that electrons and holes have the same relaxation time. At 300 K the two sets disagree even in its sign, so the bands alone don't settle it.", "The values without an axis are for grains of all orientations side by side. It can conduct under 5% as well along c as it does at best, so the coefficient there is of little use, and a few carriers of the other sign can set it.", "The highest power factor is sought among the dopings of 10¹⁷ to 10²¹ per cm³ that give the coefficient the carriers' own sign, and leave the Fermi level within 0.5 eV of the overlap. At 600 and 900 K it is still rising at one of those limits. At 300, 600 and 900 K its coefficient is under 100 μV/K in size, so the carriers' own conduction of heat would leave a poor thermoelectric.", "The remaining notes are on the crystal's structure and ground state.", "By the formula's charges, its Bi has a partly filled s shell, so in the real crystal those ions may split into two valences and open a gap. In our tests BaBiO₃, SrBiO₃ and BiO₂ were metals with one Bi site, but had gaps in lower forms with two."]}, "run_times": {"this_property": ["r²SCAN+SOC single point with band energies, 16 runs (20 atoms, 240 k-points): from 18 s (bands at 8 k-points) to 2.0 min (bands at 84 k-points) on 16 vCPUs, summing to 18 min.", "Gaussian-process model of a hybrid's correction to the bands, 4 runs: 2 s each on 4 vCPUs (AMD EPYC), summing to 8 s.", "HSE06+SOC single point with band energies, 6 runs (20 atoms, 3×3×3 k-mesh, light settings): from 96 s to 2.5 min (both of those: bands at 6 k-points) on 32 vCPUs (Intel Xeon), summing to 12 min.", "BoltzTraP2, band interpolation and Boltzmann transport (20 atoms, 4 bands, 709 irreducible k-points): 14 s on 4 vCPUs (AMD EPYC).", "BoltzTraP2, band interpolation and search for valleys (20 atoms, 4 bands, 709 irreducible k-points): 14 s on 4 vCPUs (AMD EPYC).", "Together these used 11 vCPU-hours."]}}